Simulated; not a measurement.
{"film": "amorphous In–Ga oxide (In:Ga = 1:1)", "defect": "one added H", "method": "Plane-wave PAW DFT in VASP 6.6.1, with the potentials In_d, Ga_d_GW, Zn, O and H, at 450 eV, in a periodic amorphous cell of about 72 metal atoms, made self-consistent at the one k-point (¼, ¼, ¼). Each run begins with a rough one in PBEsol, which in a charged cell gives a BRMIX warning, as it starts from neutral atoms. Every run is a single point at a structure that r²SCAN relaxed in our DFT code, in a cell that a learned potential had quenched. A defect's structure is a minimum from a search about one site. It needn't be the lowest there, nor its charge the stable one. The cell has one defect for about 100 O, and a uniform background cancels any charge. Its O are matched to the perfect film's by the least movement, which also names any vacant site, and a distance from the defect is from the nearest of that site and its H. r²SCAN and LAK are meta-GGAs, and HSE06 is a screened hybrid. A shift is a core electron's binding energy, as XPS sees it, less its element's mean in the perfect cell. An initial-state shift has no hole, and is that of the depth of r²SCAN's 1s level, for the metals too. A shift with the hole comes from the cost in total energy of taking an electron from one atom's O 1s, In 3d, Ga 2p or Zn 2p shell and out of the cell, while the valence electrons relax, without spin, and the atoms and the other core electrons are held. That cost less the 1s level's depth is set against its mean over eight O, or two atoms of that metal, drawn at random from the perfect cell, and the difference is added to the initial-state shift. A defect's cell is aligned with the perfect one on the levels of the half of the atoms that lie furthest from the defect. The atoms described are any hydroxyl's O, the nearest metal to any H on metal and, where electrons are trapped, the nearby metal or pair of metals whose spheres gain most s electrons in r²SCAN. Beside an H, those must also match the metals that hold the electrons in our DFT code. If that leaves no O or no metal, the most changed one is added, which is that within 4 Å whose 1s level the defect moves most, up or down. In, Ga and Zn count as bonded to O within 2.65, 2.35 and 2.5 Å, and to H within 2.45, 2.2 and 2.25, and H to O within 1.3.", "film's_making": "The film is modelled by 8 cubic, periodic and stoichiometric cells of 180 atoms, with no surface and no hydrogen of their own. A learned potential cooled each from a melt, at 10 K/ps from 1,900 to 700 K, at no pressure. r²SCAN relaxed the cells to zero pressure, though a cube keeps a shear stress of about 1 GPa, and aged them: it put a vacancy (neutral, and +2) or a proton at each O, or a hydride beside each metal atom, relaxed, undid that and relaxed again, and kept any form that was over 0.04 eV lower with no O–O or metal–metal bond. A wider search can still find lower ones. A sputtered or ALD film isn't made so, and its structure may differ.", "known_errors": "An initial-state shift can have the wrong sign beside a defect: in our first 450 or so defects, r²SCAN's hole added 0.4 to 1.0 eV at a hydroxyl, and took 0.3 to 1.0 eV from a metal with trapped electrons, 0.2 ± 0.1 from a hydride's metal and 0.1 ± 0.2 from an O beside a vacancy. Beside a charged defect that was alone, with no free carriers, the shifts would be roughly 0.2 eV higher for each positive charge and lower for each negative one, which can be 100% of them, and that isn't added. The few drawn atoms leave the zero of the shifts with a hole unsure by about 0.04 eV, or 8% of a shift of 0.5 eV. In five defects' cells, a cutoff of 600 eV or four k-points moved r²SCAN's shifts by at most 0.01 eV, or 2% of their mean size. Between gases, such shifts were within about 5% of those of PySCF with all electrons, though each metal had only two or three gases. No larger cell was tried, and no second code has repeated a film.", "lab_check": "Against hydroxyls' measured O 1s shifts in eight crystalline hydroxides and oxyhydroxides, r²SCAN's were 14% (0.16 eV) off on average, mostly too small, which passes our bar of 25%. LAK's and HSE06's were 12% off. In amorphous InGaZnO₄, ZnGa₂O₄ and ZnAl₂O₄, seven separations of O 1s from a metal's line, less the same in that metal's own oxide, were 92% (0.23 eV) off in r²SCAN, which misses that bar, though the sources themselves scatter by 0.1 to 0.3 eV. The shifts of metal–metal bonds in GaSe and InSe had the right sign and were 33% too small, but are too few for a test. No shift at a vacancy or a hydride was checked.", "series": "XPS shifts: added H atoms in amorphous In–Ga oxide (In:Ga = 1:1)", "cell": {"name": "cell 7, site 133", "atoms_with_no_defect": "In36 Ga36 O108", "side_Å": 13.26, "film's_density_g/cm³": 6.02}, "charge": "−1", "hydrogen_is": "a hydroxyl", "atoms_within_4_Å_of_the_defect_or_described_below,_by_their_numbers_in_this_cell,_xyz_in_Å": "H 180: 0.00 0.00 0.00; O 178: -0.93 0.30 -0.15; In 1: 2.36 0.06 0.44; Ga 70: -0.76 2.26 -0.44; Ga 65: -1.93 0.41 1.48; O 164: -1.17 -1.33 1.91; O 123: -0.23 -2.66 -0.59; Ga 69: -0.14 -1.71 -2.15; O 133: -0.52 1.69 -2.28; O 141: 0.43 2.70 0.93; O 146: 1.28 -0.71 -2.70; Ga 64: -1.66 -2.59 0.67; Ga 44: 0.44 -1.27 2.96; O 102: -2.34 2.25 0.66; O 83: 1.97 -0.31 2.66; O 79: -1.04 1.13 2.95; O 155: -1.89 -1.32 -2.53; O 150: 2.95 -2.00 -0.02; In 34: -2.43 0.76 -2.66; In 28: 1.33 1.30 -3.32; O 177: 1.05 -2.98 2.38", "about_this_form": ["In r²SCAN this form's highest filled level lies over the conduction edge or within 0.3 eV of it, so in a larger cell the band may take its electrons.", "Its H is bonded as at charge +1, and metals nearby trap the two further electrons. Except in Ga-rich films with no In, such forms nearly always lie over their site's form at +1 in HSE06, even with the Fermi level at the conduction edge."], "atoms": [{"line": "O 1s of atom 178", "is": "a hydroxyl's O", "neighbours_(and_how_many_O_each_metal_has)": "Ga at 1.91 Å (5 O), Ga at 1.99 Å (5 O); H at 0.989 Å", "from_the_defect_Å": 0.99, "in_the_perfect_film": "Ga at 1.94 Å (4 O), Ga at 1.97 Å (5 O), In at 2.04 Å (4 O)", "moved_from_there_Å": 1.49, "initial-state_shift_in_r²SCAN_eV": 0.8, "of_which_the_change_from_the_perfect_film_eV": 0.65, "shift_with_the_hole_eV": {"r²SCAN": 1.16, "LAK": 1.23, "HSE06": 1.12}}, {"line": "In 3d of atom 1", "is": "a metal with a share of the trapped electrons", "neighbours": "O at 2.13, 2.19 and 2.28 Å; nearest metal Ga at 3.42 Å", "from_the_defect_Å": 2.4, "in_the_perfect_film": "O at 2.04, 2.05, 2.11 and 2.11 Å; nearest metal Ga at 3.36 Å", "moved_from_there_Å": 0.08, "s_electrons_gained_in_r²SCAN": 0.29, "initial-state_shift_in_r²SCAN_eV": -0.19, "of_which_the_change_from_the_perfect_film_eV": -0.93, "shift_with_the_hole_eV": {"r²SCAN": -1.0, "LAK": -0.98, "HSE06": -1.12}}], "other_atoms_within_4_Å": {"columns": "the atom (and its neighbours), its distance from the defect in Å, its initial-state shift in r²SCAN, and the change in that from the perfect film, in eV", "rows": ["Ga 70 (5 O) 2.42 0.01 0.23", "Ga 65 (5 O, was 4 O) 2.47 -0.09 -0.34", "O 164 (Ga3) 2.60 0.40 -0.68", "O 123 (InGa2) 2.73 0.74 0.30", "Ga 69 (4 O) 2.75 0.26 0.24", "O 133 (In3Ga) 2.89 0.09 0.33", "O 141 (InGa2) 2.89 -0.01 -0.02", "O 146 (In2Ga) 3.07 0.22 0.40", "Ga 64 (4 O) 3.15 0.47 -0.12", "Ga 44 (4 O) 3.25 0.28 -0.31", "O 102 (In2Ga2) 3.31 -0.14 -0.33", "O 83 (InGa2) 3.32 -0.11 -0.58", "O 79 (InGa2, was In2Ga2) 3.32 0.12 -0.54", "O 155 (In3Ga) 3.42 0.09 0.30", "O 150 (InGa2) 3.57 0.07 -0.42", "In 34 (5 O, was 6 O) 3.68 -0.01 0.38", "In 28 (5 O) 3.81 0.10 0.21", "O 177 (InGa2) 3.95 0.49 -0.16"]}, "initial-state_shifts_in_r²SCAN_of_the_cell's_107_O_other_than_a_hydroxyl's": {"mean_change_from_the_perfect_film_of_the_11_within_4_Å_eV": -0.13, "greatest_eV": {"here": 0.74, "at_the_same_sites_in_the_perfect_film": 1.08}, "number_over_+0.8_eV": {"here": 0, "at_the_same_sites_in_the_perfect_film": 2}}, "rough_addition_to_the_shifts_beside_the_defect_if_it_were_alone,_with_no_background_or_free_carriers,_as_a_point_charge_in_the_film's_calculated_static_permittivity_eV": -0.2, "mean_seconds_for_one_hole_on_16_vCPUs,_with_the_last_two_starting_from_r²SCAN's_orbitals": {"the start in PBEsol": 329, "r²SCAN": 568, "LAK": 690, "HSE06": 3067}, "run_times": ["r²SCAN ground state, with core levels and field gradients, in VASP, 2 runs (180 to 181 atoms): 663 to 940 s each on 16 vCPUs (AMD EPYC).", "single points with a core hole in r²SCAN, then LAK, then HSE06, in VASP, 2 runs (181 atoms): 3,957 to 5,354 s each on 16 vCPUs (AMD EPYC).", "LAK ground state, with core levels and field gradients, in VASP (181 atoms): 848 s on 16 vCPUs (AMD EPYC).", "HSE06 ground state, with core levels and field gradients, in VASP (181 atoms): 3,145 s on 16 vCPUs (AMD EPYC)."]}